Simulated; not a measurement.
{"reaction": "[Ga(H₂O)₆]³⁺ + C₂H₄NO₂⁻ ⇌ [Ga(C₂H₄NO₂)(H₂O)₄]²⁺ + 2 H₂O", "what": "Binding of C₂H₄NO₂⁻, to give Ga(III) with 1 × glycinate, at a net charge of +2", "ligand": {"name": "glycinate", "as_a_neutral_molecule": "C₂H₅NO₂", "SMILES_without_its_movable_protons,_and_with_its_donors_numbered": "[NH2:1]CC([O-:2])=[O:3]"}, "about": "An equilibrium in water at 25 °C and infinite dilution, of the sort that decides what wet etches, cleans and polishes dissolve and keep in solution. A complex here has one central atom, and is given in its lowest form found, with whatever number of bound waters that has. Ions and ligands are crossed to fill series, so many of these species would really precipitate, polymerise or react further, or form too slowly to be seen, and none of that is considered.", "series": ["Binding of C₂H₄NO₂⁻, to give M(III) with 1 × glycinate, at a net charge of +2", "Binding of L, with a charge of −1, to give Ga(III) with 1 × L, at a net charge of +2", "Binding of C₂H₄NO₂⁻, to give Ga(III) with n × glycinate, at a net charge of +3 − n"], "method": {"solvent": "There are two models of the water, both inside a continuum. The fuller one gives each solute 12 explicit outer waters, beyond any that are bound to its centre. The other has no outer waters. The continuum has no hydrogen bonds, and hydrates small or highly charged ions too weakly, so without outer waters a reaction that neutralises charge is often too favourable by many powers of ten.", "structures": "The learned potential OrbMol-v2, with a cheap continuum and corrections from DFT, searched the number of bound waters, the donors, the protons' places, the shape and the conformation. The lowest forms were then relaxed in B3LYP-D4 by PySCF, in C-PCM water with SMD's radii, with def2-SVP on H to F, def2-TZVP on heavier atoms (less the main groups' f functions), and diffuse functions on N, chalcogens and halogens. They were ranked by their free energy in ωB97M-V, the main method, less 8 kJ/mol for each bound water, which is our estimate of its gain from outer waters. The lowest was given outer waters, as were any close second and any likely form with one or two more bound waters, which may last only among outer ones. The lowest of those was then taken, by that method and the potential's vibrations, or by DFT's own where those were in doubt. It's used in every method. The model with no outer waters uses the form from which that cluster was begun, which needn't be its own lowest. Except under its clusters, a species is described below as it is with no outer waters.", "outer_waters": "The learned potential searched about 250 arrangements of the outer waters on that form, and B3LYP-D4 relaxed the whole of the likeliest cluster in which the solute keeps its protons and ligands. Its vibrations are from one-sided differences of DFT's forces, less the potential's estimate of their anharmonic error. A solute X has the chemical potential of X(H₂O)₁₂, less that of (H₂O)₁₂ at a twelfth of the liquid's concentration. One minimum so stands for the liquid's many arrangements. Bound waters may come off as it relaxes, which leaves more than 12 outer ones, and those further ones are subtracted at water's own chemical potential. The solute's conformation isn't searched again among the waters, so it may keep an inner hydrogen bond that they would really open. A free ligand, or an ion with only water's ligands, usually has the mean of two or three independent searches. Any CCSD(T) value with outer waters is ωB97M-V's, plus what CCSD(T) changes in the reaction without them, in which each proton is for this counted as H₃O⁺ less H₂O. There is none if a species has another form among the waters.", "free_energies": "All methods share the terms for nuclear motion: a rigid rotor with B3LYP-D4's unscaled harmonic vibrations, from differences of its forces, with Grimme's free-rotor entropy for modes under about 100 cm⁻¹. Small imaginary wavenumbers, which waters' nearly free turns often give, count as real. The terms include the spin's multiplicity and the symmetry number, which for a complex and its clusters is that of its donors on the nearest ideal polyhedron, halved if it's chiral and its ligand isn't. A linear complex has the whole molecule's, if that is larger. Other forms, conformers and orbital degeneracy aren't counted. Solutes are at 1 mol/L, and water is the pure liquid.", "energies": "Final energies are single points by PySCF, in the def2-TZVPD basis with density fitting, in SMD's continuum of water at 25 °C, with SMD18's radii for Br and I and at least 2 Å for each metal. Elements past Kr have def2's scalar-relativistic core potentials, and there is no other relativity, no spin–orbit coupling and no counterpoise correction. The second continuum is C-PCM, with 1.2 times the van der Waals radii (1.32 Å for H, and at least 2.4 Å for metals) and no surface tensions. The values in a vacuum are on the same structures. There most ions with two or more negative charges don't bind their last electrons, which only the basis holds in. CCSD(T) is a composite estimate of its basis limit in a vacuum, with ωB97M-V's solvation energy added: Hartree–Fock in quadruple zeta, MP2's correlation extrapolated from triple and quadruple zeta (both by PySCF), and Psi4's DLPNO-CCSD(T) less its local MP2 in triple zeta, with its normal cut-offs, but for a tight one on pairs and looser ones on triples. The bases are jun-cc-pV(n+d)Z for H, B to F and Al to Cl, cc-pwCVnZ for the d block, and aug-cc-pwCVnZ less its highest diffuse shell for the heavier p block, with core potentials from Cu on. The d block's outer cores and the heavier p block's d shells are correlated, and other cores are frozen. On 14 small reactions of ours, the local approximation was 0.014 eV (0.6% of their mean size) from canonical CCSD(T) on average, and at most 0.04 eV (3%), and bound every complex a little too weakly.", "water": "With outer waters, a water molecule's chemical potential is the step from (H₂O)₁₂ to (H₂O)₁₃, by the means of about 16 searches of each. Without them, it's that of one molecule in the continuum, at 55.34 mol/L.", "properties": "Charges, spins and Wiberg's bond orders are of ωB97M-V's orbitals in SMD, in intrinsic atomic orbitals that are built on the free atoms' Hartree–Fock orbitals. The frontier levels are that calculation's too, where the lowest empty one is often a diffuse state, and the dipole is about the centre of mass.", "tests": "Of 464 species that were searched again with twice the starts, 13 came out over 14 kJ/mol lower with outer waters, which is 2.5 powers of ten in a constant, and 13 as much higher. The largest fall was 25 kJ/mol. Of 925 searches of outer waters on ions that had several, 1 ended over 25 kJ/mol above their middle one, or the lower of two. Such a stray is left out, but wouldn't be noticed in a complex with a ligand, which nearly always has only one. In 189 reactions with no outer waters, ωB97M-V/def2-QZVPPD was 2.9 kJ/mol from the main method on average (4.2% of their free energies' mean size). In 189 reactions with no outer waters, ωB97M-V by Psi4 was 0.9 kJ/mol from the main method on average (1.3% of their free energies' mean size).", "runs": "The runs below include those on rival forms, whose warnings needn't apply to the forms that are used."}, "results": [{"model": "with 12 outer waters", "equation": "[Ga(H₂O)₆]³⁺ + C₂H₄NO₂⁻ ⇌ [Ga(C₂H₄NO₂)(H₂O)₄]²⁺ + 2 H₂O", "known_error": "Against 553 binding constants that were measured, or follow from measured constants, ωB97M-V's values with 12 outer waters were 2.5 powers of ten off on average (50% of their mean size), with a mean error of +1.8. The other methods' average misses were: PBE0-D3(BJ) 3.3, r²SCAN-D4 2.9, CCSD(T) 2.5 (on 131). Between like-charged cases that differ only in the ion or the ligand, the 2741 changes were off by 67% of their measured mean size, and 92% of the 1754 of a power of ten or more had the right sign. Within one oxidation state, the 2708 changes were off by 67% of their measured mean size, and 92% of the 1736 of a power of ten or more had the right sign. The check of ωB97M-V, whose marks were 2 powers of ten, 50% and 85%, was missed. For the 172 with a ligand that we class, like this one, as binding by two donors, the mean error was +2.3, with a standard deviation of 1.8. For the 51 with this case's charges, the mean error was +0.3, with a standard deviation of 2.1. For the 7 with this ion, the mean error was +3.3, with a standard deviation of 3.2. For the 20 with this ligand, the mean error was +0.5, with a standard deviation of 1.9.", "scatter": "Independent searches of one solute's outer waters scatter by about 6 kJ/mol, which here is a standard deviation of about 1.3 in the value.", "log₁₀ K of binding": {"ωB97M-V": 9.1, "PBE0-D3(BJ)": 10.3, "r²SCAN-D4": 8.4, "CCSD(T)": 11.6}, "agreement": "The 4 methods agree in sign, and span 3.2, or 35% of ωB97M-V's value. They share the structures and the model of the water, whose errors aren't in that spread."}, {"model": "with no outer waters", "equation": "[Ga(H₂O)₆]³⁺ + C₂H₄NO₂⁻ ⇌ [Ga(C₂H₄NO₂)(H₂O)₄]²⁺ + 2 H₂O", "known_error": "Against 553 binding constants that were measured, or follow from measured constants, ωB97M-V's values with no outer waters were 9.3 powers of ten off on average (185% of their mean size), with a mean error of +9.3. The other methods' average misses were: PBE0-D3(BJ) 10.0, r²SCAN-D4 10.1, LC-ωPBE-D3(BJ) 10.4, CCSD(T) 9.1 (on 188). Between like-charged cases that differ only in the ion or the ligand, the 2741 changes were off by 121% of their measured mean size, and 93% of the 1754 of a power of ten or more had the right sign. Within one oxidation state, the 2708 changes were off by 120% of their measured mean size, and 93% of the 1736 of a power of ten or more had the right sign. The check of ωB97M-V, whose marks were 2 powers of ten, 50% and 85%, was missed. For the 172 with a ligand that we class, like this one, as binding by two donors, the mean error was +9.8, with a standard deviation of 4.6. For the 51 with this case's charges, the mean error was +10.5, with a standard deviation of 5.4. For the 7 with this ion, the mean error was +16.2, with a standard deviation of 8.6. For the 20 with this ligand, the mean error was +7.0, with a standard deviation of 3.0.", "log₁₀ K of binding": {"ωB97M-V": 21.9, "PBE0-D3(BJ)": 22.8, "r²SCAN-D4": 21.9, "LC-ωPBE-D3(BJ)": 23.3, "CCSD(T)": 24.3}, "agreement": "The 5 methods agree in sign, and span 2.4, or 11% of ωB97M-V's value. They share the structures and the model of the water, whose errors aren't in that spread.", "in_another_continuum": {"ωB97M-V in C-PCM": 30.2}}], "free_energy's_parts_kJ_per_mol": {"ωB97M-V energy in a vacuum": -1277.4, "ωB97M-V SMD solvation": 1165.3, "B3LYP-D4 nuclear motion, with spin and symmetry": -12.8, "total with no outer waters": -124.9, "ωB97M-V change to the model with outer waters": 72.7, "total with 12 outer waters": -52.2}, "species": [{"species": "[Ga(H₂O)₆]³⁺", "spin": "singlet", "coordination_number": 6, "shape": "octahedral", "bonds_to_the_centre": [{"donor": "H₂O", "B3LYP-D4_lengths_Å": [1.991, 1.992, 1.993, 1.997, 1.997, 1.997], "ωB97M-V_bond_orders": [0.4, 0.4, 0.4, 0.41, 0.41, 0.41]}], "ωB97M-V_charges_e": {"Ga": 1.45, "H₂O, on average": 0.26}, "most_positive_proton": {"on": "O", "ωB97M-V_charge_e": 0.459, "B3LYP-D4_bond_length_Å": 0.974}, "ωB97M-V_levels_eV": {"highest filled": -13.334, "lowest empty": 0.024}, "ωB97M-V_dipole_D": 5.44, "ωB97M-V_SMD_solvation_energy_kJ_per_mol": -2002.0, "CCSD_T1_diagnostic": 0.0099, "B3LYP-D4_zero_point_energy_kJ_per_mol": 399.4, "symmetry_number": 24, "searched": {"relaxations by the learned potential": 264, "constitutions ranked by DFT": 7, "forms that DFT began to relax": 4}, "its_clusters_with_outer_waters": [{"hydrogen_bonds_given_to_the_outer_waters": 12, "hydrogen_bonds_taken_from_them": 1, "ωB97M-V_charge_on_them_e": 1.03, "B3LYP-D4_bonds_to_the_centre_Å": {"H₂O": [1.981, 1.985, 1.989, 1.994, 2.031, 2.034]}, "ωB97M-V_chemical_potential_less_that_with_no_outer_waters_kJ_per_mol": -91.6}, {"hydrogen_bonds_given_to_the_outer_waters": 12, "hydrogen_bonds_taken_from_them": 2, "ωB97M-V_charge_on_them_e": 1.04, "B3LYP-D4_bonds_to_the_centre_Å": {"H₂O": [1.981, 1.982, 1.991, 1.997, 2.013, 2.026]}, "ωB97M-V_chemical_potential_less_that_with_no_outer_waters_kJ_per_mol": -92.7}, {"hydrogen_bonds_given_to_the_outer_waters": 12, "hydrogen_bonds_taken_from_them": 1, "ωB97M-V_charge_on_them_e": 1.04, "B3LYP-D4_bonds_to_the_centre_Å": {"H₂O": [1.988, 1.988, 1.991, 1.993, 2.008, 2.031]}, "ωB97M-V_chemical_potential_less_that_with_no_outer_waters_kJ_per_mol": -103.5}]}, {"species": "C₂H₄NO₂⁻", "spin": "singlet", "most_positive_proton": {"on": "N", "ωB97M-V_charge_e": 0.298, "B3LYP-D4_bond_length_Å": 1.021}, "ωB97M-V_most_negative_donor's_charge_e": -0.8, "ωB97M-V_levels_eV": {"highest filled": -9.152, "lowest empty": 1.204}, "ωB97M-V_dipole_D": 8.14, "ωB97M-V_SMD_solvation_energy_kJ_per_mol": -314.9, "CCSD_T1_diagnostic": 0.0159, "B3LYP-D4_zero_point_energy_kJ_per_mol": 174.2, "symmetry_number": 1, "searched": {"relaxations by the learned potential": 132, "constitutions ranked by DFT": 1, "forms that DFT began to relax": 1}, "its_clusters_with_outer_waters": [{"hydrogen_bonds_given_to_the_outer_waters": 0, "hydrogen_bonds_taken_from_them": 6, "ωB97M-V_charge_on_them_e": -0.44, "ωB97M-V_chemical_potential_less_that_with_no_outer_waters_kJ_per_mol": -21.5}, {"hydrogen_bonds_given_to_the_outer_waters": 0, "hydrogen_bonds_taken_from_them": 6, "ωB97M-V_charge_on_them_e": -0.46, "ωB97M-V_chemical_potential_less_that_with_no_outer_waters_kJ_per_mol": -17.7}, {"hydrogen_bonds_given_to_the_outer_waters": 0, "hydrogen_bonds_taken_from_them": 5, "ωB97M-V_charge_on_them_e": -0.42, "ωB97M-V_chemical_potential_less_that_with_no_outer_waters_kJ_per_mol": -10.9}]}, {"species": "[Ga(C₂H₄NO₂)(H₂O)₄]²⁺", "spin": "singlet", "coordination_number": 6, "shape": "octahedral", "opposite_each_other": ["H₂O and H₂O", "H₂O and amine N of C₂H₄NO₂", "H₂O and carboxyl O of C₂H₄NO₂"], "bonds_to_the_centre": [{"donor": "carboxyl O of C₂H₄NO₂", "B3LYP-D4_lengths_Å": [1.932], "ωB97M-V_bond_orders": [0.48]}, {"donor": "amine N of C₂H₄NO₂", "B3LYP-D4_lengths_Å": [2.031], "ωB97M-V_bond_orders": [0.45]}, {"donor": "H₂O", "B3LYP-D4_lengths_Å": [2.013, 2.024, 2.046, 2.051], "ωB97M-V_bond_orders": [0.4, 0.39, 0.37, 0.37]}], "ωB97M-V_charges_e": {"Ga": 1.37, "C₂H₄NO₂": -0.34, "H₂O, on average": 0.24}, "most_positive_proton": {"on": "O", "ωB97M-V_charge_e": 0.456, "B3LYP-D4_bond_length_Å": 0.974}, "ωB97M-V_levels_eV": {"highest filled": -10.547, "lowest empty": 0.218}, "ωB97M-V_dipole_D": 22.87, "ωB97M-V_SMD_solvation_energy_kJ_per_mol": -1090.0, "CCSD_T1_diagnostic": 0.0129, "B3LYP-D4_zero_point_energy_kJ_per_mol": 454.1, "symmetry_number": 1, "searched": {"relaxations by the learned potential": 704, "constitutions ranked by DFT": 79, "forms that DFT began to relax": 24}, "other_forms": [{"form": "[Ga(C₂H₅NO₂)(OH)(H₂O)₄]²⁺", "spin": "singlet", "shape": "octahedral", "donors": {"carboxyl O of C₂H₅NO₂": 1, "H₂O": 4, "OH": 1}, "the_ligands'_movable_protons_are_on": {"amine N": 1}, "free_energy_above_it_with_no_outer_waters_kJ_per_mol": {"ωB97M-V": 6.0, "PBE0-D3(BJ)": 6.6, "r²SCAN-D4": -2.3, "LC-ωPBE-D3(BJ)": 11.8}}, {"form": "[Ga(C₂H₅NO₂)(OH)(H₂O)₃]²⁺", "spin": "singlet", "shape": "octahedral", "donors": {"amine N of C₂H₅NO₂": 1, "carboxyl O of C₂H₅NO₂": 1, "H₂O": 3, "OH": 1}, "the_ligands'_movable_protons_are_on": {"carboxyl O": 1}, "free_energy_above_it_with_no_outer_waters_kJ_per_mol": {"ωB97M-V": 20.6, "PBE0-D3(BJ)": 22.6, "r²SCAN-D4": 21.9, "LC-ωPBE-D3(BJ)": 22.9}}], "B3LYP-D4_harmonic_wavenumbers_cm⁻¹": "2 66 99 103 116 120 145 158 175 190 198 203 212 279 291 324 332 382 394 416 480 492 496 510 545 547 586 658 714 733 736 748 837 923 943 1061 1137 1167 1322 1336 1357 1418 1576 1583 1588 1601 1630 1690 3097 3160 3474 3536 3711 3715 3720 3724 3783 3786 3791 3794", "B3LYP-D4_atoms_Å": "Ga 0.000 0.000 0.000; N -1.299 1.512 -0.390; C -0.819 2.248 -1.584; C 0.372 1.559 -2.251; O 0.875 0.531 -1.638; O 0.814 2.001 -3.310; H -2.233 1.124 -0.553; H -1.387 2.139 0.415; H -0.493 3.257 -1.292; H -1.623 2.352 -2.325; O -0.925 -0.575 1.706; O 1.153 1.245 1.144; O 1.405 -1.418 0.254; O -1.196 -1.324 -1.010; H -0.413 -0.480 2.530; H 1.836 -1.742 -0.557; H -0.749 -2.115 -1.360; H 0.739 1.643 1.930; H -2.006 -1.640 -0.572; H -1.319 -1.465 1.725; H 1.141 -2.204 0.765; H 2.004 0.878 1.438", "forms_compared_with_outer_waters": {"about": "Each is from its own search, and as DFT left it. Their free energies are by ωB97M-V and the learned potential's vibrations, and are unsure by about 10 kJ/mol. ", "forms": [{"form": "[Ga(C₂H₄NO₂)(H₂O)₄]²⁺", "spin": "singlet", "shape": "octahedral", "donors": {"amine N of C₂H₄NO₂": 1, "carboxyl O of C₂H₄NO₂": 1, "H₂O": 4}, "free_energy_kJ_per_mol": 0}, {"form": "[Ga(C₂H₅NO₂)(OH)(H₂O)₄]²⁺", "spin": "singlet", "shape": "octahedral", "donors": {"carboxyl O of C₂H₅NO₂": 1, "H₂O": 4, "OH": 1}, "the_ligands'_movable_protons_are_on": {"amine N": 1}, "free_energy_kJ_per_mol": 26}]}, "its_clusters_with_outer_waters": [{"hydrogen_bonds_given_to_the_outer_waters": 10, "hydrogen_bonds_taken_from_them": 3, "ωB97M-V_charge_on_them_e": 0.64, "B3LYP-D4_bonds_to_the_centre_Å": {"carboxyl O of C₂H₄NO₂": [1.956], "amine N of C₂H₄NO₂": [2.049], "H₂O": [1.987, 2.023, 2.027, 2.055]}, "ωB97M-V_chemical_potential_less_that_with_no_outer_waters_kJ_per_mol": -58.0}], "the_first_cluster's_B3LYP-D4_atoms_Å": "Ga 0.000 0.000 0.000; N -1.487 1.382 -0.274; C -0.980 2.428 -1.182; C 0.192 1.909 -2.015; O 0.721 0.802 -1.632; O 0.610 2.554 -2.988; H -2.297 0.913 -0.703; H -1.819 1.774 0.620; H -0.604 3.279 -0.594; H -1.764 2.802 -1.854; O -0.739 -0.834 1.646; O 0.998 1.328 1.162; O 1.644 -1.180 -0.011; O -1.004 -1.416 -1.099; H -0.026 -0.972 2.341; H 2.058 -1.303 -0.911; H -0.533 -1.687 -1.952; H 0.618 1.589 2.046; H -1.164 -2.245 -0.582; H -1.123 -1.732 1.488; H 1.566 -2.060 0.448; H 1.953 1.099 1.320; O 0.231 -2.065 -3.308; H 1.181 -1.900 -3.089; H 0.172 -3.008 -3.525; O 1.335 -3.354 1.537; H 1.333 -2.852 2.380; H 2.020 -4.034 1.625; O -2.963 -0.104 4.085; H -2.888 0.648 3.451; H -3.045 -0.893 3.528; O 2.718 -1.318 -2.463; H 3.516 -1.837 -2.643; H 2.840 -0.444 -2.921; O -1.279 -3.325 0.775; H -1.910 -4.030 0.981; H -0.385 -3.630 1.055; O -3.470 -0.281 -1.865; H -4.218 -0.691 -1.405; H -2.704 -0.856 -1.661; O -2.486 2.073 2.422; H -1.612 2.260 2.842; H -3.030 2.857 2.589; O 0.018 2.122 3.511; H 0.452 2.890 3.913; H -0.067 1.439 4.223; O 3.523 0.443 1.347; H 3.848 0.155 2.214; H 3.152 -0.359 0.927; O 1.126 -1.300 3.456; H 1.878 -0.709 3.291; H 0.644 -0.908 4.227; O -0.482 0.023 5.182; H -0.513 0.053 6.150; H -1.420 -0.092 4.869; O 2.867 1.050 -3.832; H 3.654 1.594 -3.674; H 2.106 1.616 -3.559"}], "run_times": ["a search by a learned potential (OrbMol-v2, with a cheap continuum), with single points by B3LYP-D4 in C-PCM water in PySCF, 5 runs (3 to 25 atoms): 18 to 511 s each on 8 vCPUs (AMD EPYC).", "relaxation of the likeliest forms by B3LYP-D4 in C-PCM water, in PySCF, 6 runs (19 to 25 atoms): 200 to 664 s each on 8 vCPUs (AMD EPYC, Intel Xeon).", "a search by a learned potential (OrbMol-v2, with a cheap continuum), with single points and forces by B3LYP-D4 in C-PCM water in PySCF, 3 runs (22 to 25 atoms): 124 to 880 s each on 8 vCPUs (AMD EPYC, Intel Xeon).", "relaxation of the likeliest forms by B3LYP-D4 in C-PCM water, in PySCF, 2 runs (3 to 9 atoms): 17 to 30 s each on 4 vCPUs (AMD EPYC).", "vibrations by B3LYP-D4 in C-PCM water, in PySCF, 2 runs (3 to 9 atoms): 5 to 64 s each on 4 vCPUs (AMD EPYC, Intel Xeon).", "def2-TZVPD single points in PySCF, in four functionals in SMD water, and in ωB97M-V also in C-PCM and a vacuum, 14 runs (3 to 25 atoms): 11 to 1,075 s each on 4 vCPUs (AMD EPYC, Intel Xeon).", "vibrations by B3LYP-D4 in C-PCM water, in PySCF, 5 runs (19 to 25 atoms): 291 to 721 s each on 16 vCPUs (AMD EPYC, Intel Xeon).", "a search of outer waters by a learned potential (OrbMol-v2, with a cheap continuum), 8 runs (45 to 61 atoms): 715 to 1,292 s each on 32 vCPUs (AMD EPYC, Intel Xeon).", "relaxation with outer waters by B3LYP-D4 in C-PCM water, in PySCF, 8 runs (45 to 61 atoms): 525 to 1,113 s each on 16 vCPUs (AMD EPYC, Intel Xeon).", "vibrations with outer waters by B3LYP-D4 in C-PCM water, in PySCF, 12 runs (45 to 58 atoms): 1,414 to 2,632 s each on 32 vCPUs (AMD EPYC, Intel Xeon).", "def2-TZVPD single points in PySCF, in three functionals in SMD water, 6 runs (45 to 55 atoms): 602 to 1,044 s each on 16 vCPUs (AMD EPYC).", "def2-TZVPD single points in PySCF, in three functionals in SMD water, 2 runs (58 to 61 atoms): 1,158 to 1,190 s each on 32 vCPUs (AMD EPYC, Intel Xeon)."]}